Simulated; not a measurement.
{"formula": "Pt2Cu5Ge", "space_group": "Pbam", "property": "plasma frequency and Fermi velocity", "method": {"name": "r²SCAN", "program": "The DFT code and BoltzTraP2 26.3.1", "known_error": "In our tests on 28 metals, its plasma frequencies missed the measured ones by 13% in the median and were mostly too high, most of all in the magnets Fe and FeSn, at 1.7 and 2.6 times the measured."}, "notes": ["BoltzTraP2 interpolated the bands from 3133 irreducible k-points. The sums over the Fermi surface are at 300 K, without spin–orbit coupling. The plasma frequency is Drude's, unscreened. All electrons are taken to have one mean free path λ, which isn't calculated. Correlations that make electrons heavier are left out."], "values": {"plasma_frequency_eV": 4.76, "rms_fermi_velocity_1e5_m_per_s": 5.54, "resistivity_times_mean_free_path_1e-16_ohm_m2": 13.0, "lowest_plasma_frequency_eV": 4.43, "highest_plasma_frequency_eV": 5.37, "resistivity_times_mean_free_path_along_best_axis_1e-16_ohm_m2": 10.6, "resistivity_times_mean_free_path_along_worst_axis_1e-16_ohm_m2": 14.8}, "structure": {"cell": {"a": 5.286, "b": 10.535, "c": 3.704}, "sites": [["Pt", "4g", 0.2254, 0.3805, 0], ["Cu", "2b", 0, 0, 0.5], ["Cu", "4g", 0.2193, 0.1328, 0], ["Cu", "4h", 0.0287, 0.7514, 0.5], ["Ge", "2d", 0, 0.5, 0.5]], "relaxed_in": "r²SCAN", "starting_structure": "a calculated one from the Alexandria database"}, "ground_state": {"method": "r²SCAN", "program": "dft", "energy_above_hull_meV_per_atom": 15, "magnetic_order": "none"}, "notes_on_the_results": {"notes": ["The plasma frequency is 5.37 eV along c, 4.44 along b and 4.43 along a, with a root mean square of 4.76. On their own k-mesh, these sums have 0.36 states per eV and atom at the Fermi level.", "The resistivity times λ is 10.6 × 10⁻¹⁶ Ω m² along c, 14.4 along a and 14.8 along b, with a harmonic mean of 13.0."]}, "run_times": {"this_property": ["r²SCAN single point with band energies, 15 runs (16 atoms, 216 k-points): from 24 s (bands at 80 k-points) to 1.8 min (bands at 522 k-points) on 16 vCPUs, summing to 15 min.", "BoltzTraP2, band interpolation and Boltzmann transport, 5 runs (16 atoms, 7 bands): from 8 s (80 irreducible k-points) to 87 s (3,133 irreducible k-points) on 4 vCPUs (AMD EPYC), summing to 2.1 min.", "Together these used 4.0 vCPU-hours."]}}